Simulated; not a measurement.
{"formula": "CrGeSe3", "space_group": "R-3", "property": "phonon spectrum", "method": {"name": "harmonic phonons by finite displacements in r²SCAN+rVV10", "program": "The DFT code for the forces and phonopy 4.13 for the interpolation, with our own scripts for the force constants and sums", "known_error": "In our tests of r²SCAN on magnetic insulators, mostly with a U, the highest optical frequency at Γ, without any longitudinal shift, was typically 1% from the measured one and at worst 35% (17 crystals), and the entropy, which lacks the spins' part, up to 22% too low (4)."}, "notes": ["The force constants are from frozen waves at 4 distinct wavevectors, on a superlattice that is at least 12 Å across.", "The LO–TO splitting is from Born charges and ε∞ found by perturbation theory with PBEsol+U, on the crystal as relaxed in PBEsol+U, with a U of 2.8 eV on Cr, so the longitudinal modes and the highest frequency are less sure than the rest.", "The sums over the modes are given whether or not the crystal survives to each temperature, and leave out anharmonicity, thermal expansion and the spins' part.", "An instability between the calculated wavevectors could be missed, as could a weak one to a uniform strain.", "The Debye temperature is that of a Debye spectrum with the same mean frequency, and can lie far from the usual one, which rests on the sound waves.", "The dispersion's lines are in the reciprocal axes of the conventional cell, and run from Γ up to the wave that doubles the primitive cell. A point with * is interpolated, which is least sure for the lowest branches, and can make a real mode imaginary. At ζ = 0 the longitudinal modes have their shift for that direction.", "Wavevectors q are in the reciprocal axes of the conventional cell.", "The remaining notes are on the crystal's structure and ground state.", "Without a U, the gap in r²SCAN+rVV10 of a compound with moments on an open d shell can be several times too narrow.", "r²SCAN+rVV10 can choose the wrong magnetic order, or give one to a crystal that really has none."], "caution": "Some of these results are doubtful; see the notes after them.", "structure": {"cell": {"a": 6.327, "c": 19.471}, "sites": [["Cr", "6c", 0, 0, 0.1661], ["Ge", "6c", 0, 0, 0.4401], ["Se", "18f", 0.0022, 0.3693, 0.4169]], "relaxed_in": "r²SCAN+rVV10", "starting_structure": "a guess, made by putting other elements into another crystal's structure, and relaxing or resizing it with learned potentials"}, "values": {"has_imaginary_modes": false, "highest_frequency_cm-1": 333, "optical_frequencies_at_gamma_cm-1": [91, 105, 105, 108, 117, 117, 128, 128, 146, 146, 155, 155, 157, 157, 194, 196, 230, 240, 240, 244, 244, 277, 277, 277, 289, 289, 332], "frequencies_at_zone_boundary_cm-1": {"q = (0, 0, 3/2)": [22, 22, 44, 89, 103, 103, 105, 114, 114, 128, 128, 148, 148, 149, 155, 155, 158, 193, 197, 230, 240, 240, 243, 243, 277, 277, 281, 290, 290, 333], "q = (1/2, 0, 1/2)": [59, 63, 78, 90, 93, 99, 108, 113, 119, 124, 126, 140, 146, 147, 148, 150, 161, 197, 206, 232, 234, 240, 242, 247, 256, 281, 285, 294, 298, 333], "q = (0, 1/2, 1)": [62, 64, 80, 92, 98, 98, 105, 112, 119, 122, 126, 138, 146, 148, 148, 149, 160, 197, 205, 232, 234, 241, 242, 245, 257, 281, 283, 295, 297, 333]}, "dispersion_cm-1": {"(ζ, 0, 0)": {"ζ = 0": [0, 0, 0, 91, 105, 105, 108, 117, 121, 128, 128, 146, 146, 155, 155, 157, 157, 194, 196, 231, 240, 244, 244, 244, 277, 277, 277, 289, 296, 332], "ζ = 3/4*": [39, 52, 68, 84, 93, 110, 112, 117, 122, 123, 125, 137, 137, 149, 150, 151, 164, 198, 201, 234, 237, 238, 246, 248, 260, 281, 283, 291, 294, 333], "ζ = 3/2": [62, 64, 80, 92, 98, 98, 105, 112, 119, 122, 126, 138, 146, 148, 148, 149, 160, 197, 205, 232, 234, 241, 242, 245, 257, 281, 283, 295, 297, 333]}, "(ζ, ζ, 0)": {"ζ = 0": [0, 0, 0, 91, 105, 105, 108, 117, 121, 128, 128, 146, 146, 155, 155, 157, 157, 194, 196, 231, 240, 244, 244, 244, 277, 277, 277, 289, 296, 332], "ζ = 1/3*": [68, 73, 77, 83, 84, 93, 115, 117, 117, 119, 127, 141, 146, 148, 151, 156, 159, 193, 205, 232, 233, 234, 244, 244, 262, 281, 281, 297, 298, 333], "ζ = 1/2": [62, 64, 80, 92, 98, 98, 105, 112, 119, 122, 126, 138, 146, 148, 148, 149, 160, 197, 205, 232, 234, 241, 242, 245, 257, 281, 283, 295, 297, 333]}, "(0, 0, ζ)": {"ζ = 0": [0, 0, 0, 92, 105, 105, 108, 117, 117, 128, 128, 146, 146, 155, 155, 157, 157, 194, 196, 231, 240, 240, 244, 244, 277, 277, 278, 289, 289, 332], "ζ = 3/4*": [15, 15, 31, 91, 104, 104, 107, 115, 115, 128, 128, 147, 147, 153, 155, 155, 157, 193, 197, 230, 240, 240, 244, 244, 277, 277, 280, 289, 289, 333], "ζ = 3/2": [22, 22, 44, 89, 103, 103, 105, 114, 114, 128, 128, 148, 148, 149, 155, 155, 158, 193, 197, 230, 240, 240, 243, 243, 277, 277, 281, 290, 290, 333]}}, "density_of_states": {"bin_width_cm-1": 20, "percent_of_modes": [0, 1, 3, 5, 8, 12, 10, 14, 3, 4, 3, 10, 9, 2, 13, 0, 3]}, "mean_frequency_cm-1": 176, "mean_frequency_by_element_cm-1": {"Cr": 217, "Ge": 209, "Se": 152}, "debye_temperature_of_the_mean_frequency_K": 338, "widest_gap_cm-1": 34, "branch_groups": [{"branches": 17, "range_cm-1": [0, 165], "kinetic_energy_percent": {"Se": 78, "Ge": 15}}, {"branches": 2, "range_cm-1": [192, 206], "kinetic_energy_percent": {"Se": 88}}, {"branches": 5, "range_cm-1": [230, 249], "kinetic_energy_percent": {"Cr": 74, "Se": 22}}, {"branches": 5, "range_cm-1": [256, 298], "kinetic_energy_percent": {"Ge": 43, "Se": 35, "Cr": 22}}, {"branches": 1, "range_cm-1": [332, 333], "kinetic_energy_percent": {"Ge": 94}}], "zero_point_energy_meV_per_atom": 32.8, "vibrational_free_energy_meV_per_atom": {"50 K": 32, "100 K": 29, "200 K": 10, "298 K": -19, "600 K": -151, "1000 K": -385}, "vibrational_entropy_J_per_K_mol_atoms": {"50 K": 3.4, "100 K": 10.9, "200 K": 23.9, "298 K": 32.8, "600 K": 49.6, "1000 K": 62.2}, "isochoric_heat_capacity_J_per_K_mol_atoms": {"50 K": 6.8, "100 K": 15.1, "200 K": 21.5, "298 K": 23.3, "600 K": 24.5, "1000 K": 24.8}, "isochoric_specific_heat_at_298_K_J_per_g_K": 0.322, "mean_on_site_force_constant_N_per_m": {"Cr": 157, "Ge": 232, "Se": 126}, "rms_displacement_along_one_axis_at_298_K_Å": {"Cr": 0.091, "Ge": 0.097, "Se": 0.096}, "rms_displacement_along_one_axis_at_0_K_Å": {"Cr": 0.043, "Ge": 0.041, "Se": 0.042}, "rms_displacement_by_axis_at_298_K_Å": {"Cr": {"c": 0.111, "perpendicular to c": 0.08}, "Ge": {"c": 0.119, "perpendicular to c": 0.085}, "Se": {"c": 0.112, "perpendicular to c": 0.088}}}, "ground_state": {"method": "r²SCAN+rVV10", "program": "dft", "energy_above_hull_meV_per_atom": 0, "magnetic_order": "ferromagnetic"}, "notes_on_the_results": {"notes": ["The optical frequencies at Γ are without the shift of the longitudinal modes, which takes none above the highest.", "The zone's boundary is listed only where a wave doubles the cell. The softest mode there has 65% of its kinetic energy on Se, 20% on Ge and 15% on Cr, and moves the atoms mostly perpendicular to c.", "The displacements are rough, since they rest on long waves that slide layers, chains or molecules past one another.", "The forces are those of its calculated ferromagnetic order at 0 K."]}, "run_times": {"this_property": ["r²SCAN+rVV10 single point, 48 runs (spin-polarised): from 12 s (10 atoms, 128 k-points) to 85 s (20 atoms, 64 k-points) on 16 vCPUs (AMD EPYC), summing to 47 min.", "PBEsol+U single point, 2 runs (10 atoms, spin-polarised): 9 s (50 k-points) and 22 s (200 k-points) on 4 vCPUs (AMD EPYC).", "PBEsol+U relaxation, 2 runs (10 atoms, spin-polarised): 9 s (196 k-points, 2 steps) and 14 s (98 k-points, 8 steps) on 16 vCPUs (AMD EPYC).", "PBEsol+U single point with band energies (10 atoms, 196 k-points, bands at 114 k-points, spin-polarised): 17 s on 16 vCPUs (AMD EPYC).", "PBEsol+U single point with band energies, 2 runs (10 atoms, 196 k-points, spin-polarised): 26 s (bands at 30 k-points) and 28 s (bands at 33 k-points) on 4 vCPUs (AMD EPYC).", "PBEsol+U DFPT permittivity and Born charges with their ground state (10 atoms, 100 k-points, further k-points of its own for the field's response, spin-polarised): 97 s on 16 vCPUs (AMD EPYC).", "phonopy, phonon spectrum and thermal properties from given force constants (10 atoms): 3 s on 4 vCPUs (AMD EPYC).", "phonopy, phonon density of states from given force constants (10 atoms): 2 s on 4 vCPUs (AMD EPYC).", "phonopy, phonon dispersion from given force constants (10 atoms): 1 s on 4 vCPUs (AMD EPYC).", "Together these used 13 vCPU-hours."]}}